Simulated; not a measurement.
{"series": "The ions of IrOₙCl, in the gas", "what_changes": "the number of O ligands, n", "about": "These values are gathered from the members' own records, and the series may have further members that aren't given here. A pair of members is compared in the methods that have both. The methods disagree on it if two put it in opposite orders, each by more than any stated margin, and it's otherwise too close to tell if one is within that margin. Signs are counted likewise. A percentage is null where the mean size is within the margin. Agreement between methods doesn't show that they're right.", "quantities": [{"quantity": "the vertical ionisation energy, in eV", "methods_and_checks": ["Single points in PySCF, in a triple-zeta basis with diffuse functions (quadruple zeta for CCSD(T)), on ωB97X-D3(BJ) structures, with a shared spin–orbit shift and, unless the value is vertical, zero-point energy. A member may never have been made. The check that follows covers only the members that are marked as within it. On 24 measured vertical ionisation energies of transition metals' compounds (d⁰ and d¹⁰ halides and oxides, metallocenes and two carbonyls), ωB97M-V is off by a mean of 0.22 eV (2.3%), which passes the limit of 5% that was set beforehand, as do its trends."], "members": [{"member": "IrCl", "note": "The lowest state of IrCl⁺ at the neutral's structure differs from the neutral's by more than one electron's orbital, so a spectrum's first strong band may be another's.", "ωB97M-V": 9.13, "PBE0-D3(BJ)": 9.03, "r²SCAN-D4": 9.11, "B2GP-PLYP-D3(BJ)": 9.12, "CCSD(T)": 9.08}, {"member": "IrOCl", "note": "In the reference determinant of B2GP-PLYP-D3(BJ), IrOCl⁺ at the neutral's structure is a mixture of spins (⟨S²⟩ is 1.09, against 0.75 for a pure doublet), which makes B2GP-PLYP-D3(BJ) less sure. In the reference determinant of CCSD(T), IrOCl is a mixture of spins (⟨S²⟩ is 0.26, against 0.00 for a pure singlet), which makes CCSD(T) less sure.", "ωB97M-V": 10.15, "PBE0-D3(BJ)": 10.05, "r²SCAN-D4": 10.02, "B2GP-PLYP-D3(BJ)": 10.39, "CCSD(T)": 10.13}, {"member": "IrO2Cl", "note": "The double hybrid lies 0.61 eV outside the other functionals' range for this value. Either side may be wrong, as where one determinant describes a species badly. In the reference determinant of B2GP-PLYP-D3(BJ), IrO2Cl⁺ at the neutral's structure is a mixture of spins (⟨S²⟩ is 0.96, against 0.75 for a pure doublet), which makes B2GP-PLYP-D3(BJ) less sure.", "ωB97M-V": 10.74, "PBE0-D3(BJ)": 10.54, "r²SCAN-D4": 10.25, "B2GP-PLYP-D3(BJ)": 11.35, "CCSD(T)": 10.52}], "agreement": {"margin": 0.05, "all methods": {"on_each_member's_sign": {"agree": 3, "disagree": 0}, "on_each_pair's_order": {"agree": 3, "disagree": 0}}, "PBE0-D3(BJ) against ωB97M-V": {"on_each_member's_sign": {"agree": 3, "disagree": 0}, "on_each_pair's_order": {"agree": 3, "disagree": 0}, "mean_difference": -0.133, "mean_absolute_difference_as_percent_of_the_mean_size": 1.3, "mean_absolute_difference_in_changes_between_members_as_percent_of_their_mean_size": 6.2}, "r²SCAN-D4 against ωB97M-V": {"on_each_member's_sign": {"agree": 3, "disagree": 0}, "on_each_pair's_order": {"agree": 3, "disagree": 0}, "mean_difference": -0.213, "mean_absolute_difference_as_percent_of_the_mean_size": 2.1, "mean_absolute_difference_in_changes_between_members_as_percent_of_their_mean_size": 29.2}, "B2GP-PLYP-D3(BJ) against ωB97M-V": {"on_each_member's_sign": {"agree": 3, "disagree": 0}, "on_each_pair's_order": {"agree": 3, "disagree": 0}, "mean_difference": 0.28, "mean_absolute_difference_as_percent_of_the_mean_size": 2.9, "mean_absolute_difference_in_changes_between_members_as_percent_of_their_mean_size": 38.5}, "CCSD(T) against ωB97M-V": {"on_each_member's_sign": {"agree": 3, "disagree": 0}, "on_each_pair's_order": {"agree": 3, "disagree": 0}, "mean_difference": -0.0967, "mean_absolute_difference_as_percent_of_the_mean_size": 1.0, "mean_absolute_difference_in_changes_between_members_as_percent_of_their_mean_size": 12.4}}}, {"quantity": "the adiabatic ionisation energy, in eV", "methods_and_checks": ["Single points in PySCF, in a triple-zeta basis with diffuse functions (quadruple zeta for CCSD(T)), on ωB97X-D3(BJ) structures, with a shared spin–orbit shift and, unless the value is vertical, zero-point energy. A member may never have been made. Each ion has the lowest form that any start reached. Other isomers weren't searched for, and may lie lower. The check that follows covers only the members that are marked as within it. On 23 measured adiabatic ionisation energies of transition metals' compounds (small oxides, carbonyls, Cp compounds and three monofluorides), ωB97M-V is off by a mean of 0.22 eV (2.9%), which passes the limit of 5% that was set beforehand, as do its trends."], "members": [{"member": "IrCl", "ωB97M-V": 9.02, "PBE0-D3(BJ)": 8.96, "r²SCAN-D4": 9.05, "B2GP-PLYP-D3(BJ)": 9.09, "CCSD(T)": 9.03}, {"member": "IrOCl", "note": "In the reference determinant of CCSD(T), IrOCl is a mixture of spins (⟨S²⟩ is 0.26, against 0.00 for a pure singlet), which makes CCSD(T) less sure. In the reference determinant of B2GP-PLYP-D3(BJ), IrOCl⁺ is a mixture of spins (⟨S²⟩ is 0.99, against 0.75 for a pure doublet), which makes B2GP-PLYP-D3(BJ) less sure.", "ωB97M-V": 10.07, "PBE0-D3(BJ)": 9.97, "r²SCAN-D4": 9.95, "B2GP-PLYP-D3(BJ)": 10.2, "CCSD(T)": 10.15}, {"member": "IrO2Cl", "note": "In the reference determinant of B2GP-PLYP-D3(BJ), IrO2Cl⁺ is a mixture of spins (⟨S²⟩ is 0.91, against 0.75 for a pure doublet), which makes B2GP-PLYP-D3(BJ) less sure.", "ωB97M-V": 10.52, "PBE0-D3(BJ)": 10.33, "r²SCAN-D4": 10.07, "B2GP-PLYP-D3(BJ)": 10.83, "CCSD(T)": 10.41}], "agreement": {"margin": 0.05, "all methods": {"on_each_member's_sign": {"agree": 3, "disagree": 0}, "on_each_pair's_order": {"agree": 3, "disagree": 0}}, "PBE0-D3(BJ) against ωB97M-V": {"on_each_member's_sign": {"agree": 3, "disagree": 0}, "on_each_pair's_order": {"agree": 3, "disagree": 0}, "mean_difference": -0.117, "mean_absolute_difference_as_percent_of_the_mean_size": 1.2, "mean_absolute_difference_in_changes_between_members_as_percent_of_their_mean_size": 8.7}, "r²SCAN-D4 against ωB97M-V": {"on_each_member's_sign": {"agree": 3, "disagree": 0}, "on_each_pair's_order": {"agree": 3, "disagree": 0}, "mean_difference": -0.18, "mean_absolute_difference_as_percent_of_the_mean_size": 2.0, "mean_absolute_difference_in_changes_between_members_as_percent_of_their_mean_size": 32.0}, "B2GP-PLYP-D3(BJ) against ωB97M-V": {"on_each_member's_sign": {"agree": 3, "disagree": 0}, "on_each_pair's_order": {"agree": 3, "disagree": 0}, "mean_difference": 0.17, "mean_absolute_difference_as_percent_of_the_mean_size": 1.7, "mean_absolute_difference_in_changes_between_members_as_percent_of_their_mean_size": 16.0}, "CCSD(T) against ωB97M-V": {"on_each_member's_sign": {"agree": 3, "disagree": 0}, "on_each_pair's_order": {"agree": 3, "disagree": 0}, "mean_difference": -0.00667, "mean_absolute_difference_as_percent_of_the_mean_size": 0.7, "mean_absolute_difference_in_changes_between_members_as_percent_of_their_mean_size": 12.7}}}, {"quantity": "the adiabatic electron affinity, in eV", "methods_and_checks": ["Single points in PySCF, in a triple-zeta basis with diffuse functions (quadruple zeta for CCSD(T)), on ωB97X-D3(BJ) structures, with a shared spin–orbit shift and, unless the value is vertical, zero-point energy. A member may never have been made. Each ion has the lowest form that any start reached. Other isomers weren't searched for, and may lie lower. The check that follows covers only the members that are marked as within it. On 36 measured adiabatic electron affinities of transition metals' compounds (mostly oxides and carbonyls, with only two halides), ωB97M-V is off by a mean of 0.20 eV (9.8%), which passes the limit of 12% that was set beforehand, as do its trends."], "members": [{"member": "IrCl", "note": "The spin–orbit shift, which is only rough for a transition metal's ions, is 0.16 eV for this value. The doublet of IrCl⁻ lies too close to its quartet to be sure of its spin.", "ωB97M-V": 1.75, "PBE0-D3(BJ)": 1.84, "r²SCAN-D4": 1.94, "B2GP-PLYP-D3(BJ)": 1.87, "CCSD(T)": 1.99}, {"member": "IrOCl", "note": "In the reference determinant of CCSD(T), IrOCl is a mixture of spins (⟨S²⟩ is 0.26, against 0.00 for a pure singlet), which makes CCSD(T) less sure. The quartet of IrOCl⁻ lies too close to its doublet to be sure of its spin. Its own record has more doubts.", "ωB97M-V": 2.69, "PBE0-D3(BJ)": 2.66, "r²SCAN-D4": 2.6, "B2GP-PLYP-D3(BJ)": 2.42, "CCSD(T)": 2.59}, {"member": "IrO2Cl", "ωB97M-V": 2.77, "PBE0-D3(BJ)": 2.67, "r²SCAN-D4": 2.55, "B2GP-PLYP-D3(BJ)": 2.38, "CCSD(T)": 2.51}], "agreement": {"margin": 0.05, "all methods": {"on_each_member's_sign": {"agree": 3, "disagree": 0}, "on_each_pair's_order": {"agree": 2, "disagree": 1}}, "PBE0-D3(BJ) against ωB97M-V": {"on_each_member's_sign": {"agree": 3, "disagree": 0}, "on_each_pair's_order": {"agree": 2, "disagree": 0, "too_close_to_tell": 1}, "mean_difference": -0.0133, "mean_absolute_difference_as_percent_of_the_mean_size": 3.1, "mean_absolute_difference_in_changes_between_members_as_percent_of_their_mean_size": 18.6}, "r²SCAN-D4 against ωB97M-V": {"on_each_member's_sign": {"agree": 3, "disagree": 0}, "on_each_pair's_order": {"agree": 2, "disagree": 0, "too_close_to_tell": 1}, "mean_difference": -0.04, "mean_absolute_difference_as_percent_of_the_mean_size": 6.9, "mean_absolute_difference_in_changes_between_members_as_percent_of_their_mean_size": 40.2}, "B2GP-PLYP-D3(BJ) against ωB97M-V": {"on_each_member's_sign": {"agree": 3, "disagree": 0}, "on_each_pair's_order": {"agree": 2, "disagree": 0, "too_close_to_tell": 1}, "mean_difference": -0.18, "mean_absolute_difference_as_percent_of_the_mean_size": 10.8, "mean_absolute_difference_in_changes_between_members_as_percent_of_their_mean_size": 50.0}, "CCSD(T) against ωB97M-V": {"on_each_member's_sign": {"agree": 3, "disagree": 0}, "on_each_pair's_order": {"agree": 2, "disagree": 1}, "mean_difference": -0.04, "mean_absolute_difference_as_percent_of_the_mean_size": 8.3, "mean_absolute_difference_in_changes_between_members_as_percent_of_their_mean_size": 49.0}}}, {"quantity": "the peak of the total cross section for ionisation by electrons, in Å²", "methods_and_checks": ["The binary-encounter-Bethe (BEB) model, on PySCF's Hartree–Fock orbitals with its threshold moved to DFT's ionisation energy, or on G₀W₀'s levels from ωB97X-D3(BJ). Both have core potentials beyond Ne. On 1 measured peak cross section of a transition metal's compound, BEB on Hartree–Fock's levels is off by 0.30 Å² (2.0%), but that is too few to judge."], "members": [{"member": "IrCl", "BEB on Hartree–Fock's levels": 9.42, "BEB on G₀W₀'s levels": 11.0}, {"member": "IrOCl", "note": "In the reference determinant of CCSD(T), IrOCl is a mixture of spins (⟨S²⟩ is 0.26, against 0.00 for a pure singlet), which makes CCSD(T) less sure.", "BEB on Hartree–Fock's levels": 8.83, "BEB on G₀W₀'s levels": 10.4}, {"member": "IrO2Cl", "BEB on Hartree–Fock's levels": 9.4, "BEB on G₀W₀'s levels": 11.2}], "agreement": {"BEB on G₀W₀'s levels against BEB on Hartree–Fock's levels": {"on_each_member's_sign": {"agree": 3, "disagree": 0}, "on_each_pair's_order": {"agree": 2, "disagree": 1}, "mean_difference": 1.65, "mean_absolute_difference_as_percent_of_the_mean_size": 17.9, "mean_absolute_difference_in_changes_between_members_as_percent_of_their_mean_size": 39.0}}}, {"quantity": "the mean static electronic polarisability, in Å³", "methods_and_checks": ["ωB97M-V without its VV10 term, in PySCF, with all electrons in x2c-TZVPPall and diffuse functions. The polarisability is the electronic part alone, from the dipole in small static fields. The check that follows covers only the members that are marked as within it. On 16 measured polarisabilities (of hydrides, halides, three metallocenes and OsO4), ωB97M-V is off by a mean of 0.31 Å³ (3.6%), which passes the limit of 6% that was set beforehand, as do its trends."], "members": [{"member": "IrCl", "ωB97M-V": 8.21}, {"member": "IrOCl", "note": "In the reference determinant of CCSD(T), IrOCl is a mixture of spins (⟨S²⟩ is 0.26, against 0.00 for a pure singlet), which makes CCSD(T) less sure.", "ωB97M-V": 8.06}, {"member": "IrO2Cl", "ωB97M-V": 8.27}]}]}